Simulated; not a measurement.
{"formula": "Ir2Pt", "space_group": "Immm", "property": "electric field gradients and quadrupole couplings", "method": {"name": "r²SCAN", "program": "dft", "known_error": "These runs use's own PAW data, which differ from the ground state's."}, "notes": ["The gradients are for atoms at rest. Vzz is the tensor's principal value of largest size. A coupling is the size of eQVzz/h, for the isotope's tabulated quadrupole moment Q (Stone, IAEA, INDC(NDS)-0833, 2021).", "Spin–orbit coupling is left out, which can move the gradients at and beside Ir and Pt. In our tests it moved some heavy elements' by next to nothing, and Bi's in Bi₂Se₃ by over half.", "We haven't compared a gradient at Pt with measurement, so the known error doesn't cover it."], "caution": "Some of these results are doubtful; see the notes after them.", "structure": {"cell": {"a": 2.753, "b": 3.861, "c": 8.214}, "sites": [["Ir", "4i", 0, 0, 0.3303], ["Pt", "2a", 0, 0, 0]], "relaxed_in": "r²SCAN", "starting_structure": "a calculated one from the Alexandria database"}, "values": {"sites": {"Ir": {"Vzz_1e21_V_per_m2": -2.6, "asymmetry": 0.03, "Vzz_axis": "along a (towards a neighbouring Ir)", "isotope": "191Ir", "quadrupole_coupling_size_MHz": 51.3, "highest_NQR_line_MHz": 25.6}, "Pt": {"Vzz_1e21_V_per_m2": 1.75, "asymmetry": 0.08}}}, "ground_state": {"method": "r²SCAN", "program": "dft", "energy_above_hull_meV_per_atom": 74, "magnetic_order": "none"}, "notes_on_the_results": {"notes": ["By Löwdin's projections in the DFT code, Ir's d orbitals hold 7.88 electrons, and dxy + dx²−y² − (dxz + dyz)/2 − dz² is −0.02, with z along the axis of Vzz. These counts move charge from anions to cations, so they compare only between sites with like neighbours, and to about 0.03 electron. A positive imbalance makes Vzz more positive, but uneven p orbitals, which aren't counted, often outweigh it.", "The gradient at Pt is what is left of large parts that cancel.", "The gradient at Ir is less sure than the known error says.", "At Pt, a coarser mesh of k-points may change the gradient by up to a quarter, or by 0.04 × 10²¹ V/m² where it is small."]}, "run_times": {"this_property": ["r²SCAN single point with electric field gradients (3 atoms, 24,000 k-points): 84 s on 4 vCPUs (Intel Xeon).", "r²SCAN single point with electric field gradients on a coarser k-mesh as a check (3 atoms, 9,000 k-points): 69 s on 4 vCPUs (Intel Xeon).", "r²SCAN single point (3 atoms, 4,608 k-points): 39 s on 4 vCPUs (Intel Xeon).", "Together these used 13 vCPU-minutes."]}}